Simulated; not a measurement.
{"material": "amorphous As₄₄Si₂₀Se₃₆", "nominal_atomic_percent": {"As": 44.0, "Se": 36.0, "Si": 20.0}, "how_its_cells_were_made": "A learned potential (a NEP) cooled 6 melts of about 100 atoms (starting temperature 1200 K) at 0.7 K/ps, under 0.3 GPa, and another, PET-MAD, annealed them. VASP, in r²SCAN+rVV10 without spin, then relaxed each glass's atoms and volume at 0 K. The melts were cooled under a load, which was chosen to bring six trial glasses near their measured densities. So fast a quench leaves more disorder than a real glass has, and the composition may really crystallise or unmix.", "cell": "Number 6 of 6. One cell's values scatter about the glass's.", "atoms_in_the_cell": {"As": 44, "Se": 36, "Si": 20}, "structure": {"method": "A learned potential's quench, last relaxed in r²SCAN+rVV10 by our DFT code.", "cubic_cell_side_angstrom": 14.101, "positions_angstrom": {"As": [[2.17, 1.51, 11.72], [14.01, 11.78, 4.66], [0.25, 3.66, 2.19], [10.4, 13.84, 13.55], [3.78, 2.81, 1.0], [0.8, 5.17, 11.77], [4.57, 6.37, 3.54], [6.86, 13.55, 11.26], [2.28, 6.67, 2.69], [2.13, 1.21, 0.05], [2.79, 4.87, 4.29], [10.97, 11.71, 5.82], [11.39, 12.33, 11.85], [2.9, 9.18, 13.66], [6.02, 13.03, 4.81], [9.26, 14.05, 8.54], [12.44, 10.02, 9.8], [13.88, 1.67, 10.94], [10.18, 13.5, 4.25], [5.02, 6.17, 8.94], [2.31, 11.48, 0.4], [3.48, 5.08, 0.07], [10.37, 1.16, 10.43], [2.4, 2.79, 3.02], [4.96, 2.96, 6.77], [8.69, 0.9, 12.2], [8.16, 13.86, 5.74], [11.55, 13.26, 7.7], [9.22, 11.55, 9.0], [6.42, 1.24, 7.91], [4.68, 4.52, 12.08], [0.27, 9.82, 3.15], [13.99, 2.17, 0.22], [1.91, 7.09, 10.61], [0.89, 8.62, 12.34], [9.09, 12.2, 0.77], [4.37, 6.83, 11.26], [3.17, 1.28, 6.24], [13.6, 4.01, 9.94], [5.45, 1.21, 10.15], [5.46, 13.98, 13.26], [5.43, 0.92, 3.47], [0.53, 10.64, 10.93], [3.54, 13.71, 9.87]], "Se": [[5.76, 11.61, 1.74], [1.89, 12.99, 3.9], [4.54, 10.28, 12.21], [11.93, 9.97, 0.7], [7.31, 10.07, 5.93], [8.31, 4.1, 8.55], [9.01, 8.45, 2.77], [7.51, 0.96, 2.21], [8.47, 10.56, 13.19], [13.26, 7.98, 8.82], [11.93, 8.73, 5.45], [6.14, 2.89, 4.65], [11.5, 4.67, 11.01], [13.72, 12.17, 12.61], [3.8, 9.81, 3.98], [9.95, 6.84, 13.93], [8.57, 7.58, 8.2], [0.41, 11.02, 6.95], [4.85, 8.33, 7.92], [4.11, 12.19, 8.04], [7.89, 6.13, 11.61], [13.57, 1.18, 5.2], [1.46, 7.52, 6.23], [13.12, 0.29, 1.54], [0.23, 0.68, 8.77], [12.51, 6.75, 2.39], [13.13, 4.91, 5.43], [2.73, 3.54, 8.94], [9.77, 5.77, 4.94], [7.42, 4.86, 1.66], [8.26, 3.75, 12.15], [10.87, 2.79, 3.08], [6.12, 7.87, 0.53], [7.06, 10.74, 9.65], [10.46, 2.54, 6.74], [11.13, 8.66, 11.31]], "Si": [[4.92, 13.85, 6.77], [2.44, 1.27, 8.51], [1.93, 8.48, 4.18], [8.12, 7.0, 1.2], [13.0, 1.93, 3.1], [11.88, 6.62, 4.57], [2.28, 11.04, 2.75], [9.65, 3.45, 10.34], [7.0, 13.31, 0.84], [11.08, 3.93, 5.05], [2.61, 3.75, 11.24], [13.82, 8.86, 6.79], [10.71, 10.29, 12.85], [11.42, 0.66, 5.87], [4.56, 11.84, 13.87], [7.42, 6.03, 9.4], [6.97, 9.17, 8.01], [8.76, 11.69, 6.64], [5.36, 5.86, 1.37], [10.87, 8.1, 1.49]]}}, "density": {"method": "The volume that VASP's r²SCAN+rVV10 gave after the learned potential's quench.", "known_error": "It was about 4% under the measured density in 32 chalcogenide glasses and films.", "g_per_cm3": 3.97}, "thermal_conductivity": {"method": "Calculated by the harmonic theory of Allen and Feldman, in r²SCAN+rVV10 without spin, by our plane-wave PAW DFT code. That relaxed the cell's atoms again at its volume, to 0.003 eV/Å, and found its force constants by perturbation theory, at 300 eV and Γ. They were interpolated to 4×4×4 wavevectors, with the long-ranged forces of the Born charges. A mode's diffusivity sums its couplings to the others by the heat flux, and we gave that sum's delta function a Gaussian's standard deviation of 0.52 meV, which is four spacings of the lower half of the modes. The modes have Bose–Einstein statistics, and the structure is frozen at every temperature. Anharmonicity, the long free paths of sound waves, any electrons' heat and a film's interfaces are left out.", "known_error": "It usually reads low, and it failed its check on changes. For about 35 chalcogenide glasses and films at room temperature, it gave a median of about 0.75 of the measured value, and 0.6 to 1.15 for eight in ten. Most bulk selenides read about 0.7, as did Ge₂Sb₂Te₅, the best-measured film, while one laboratory's films and two Te-rich glasses mostly read high. It followed the changes among bulk Ge–Ga–Se glasses, but among like tellurides it did worse than assuming none. Other temperatures are unchecked, and many such glasses soften or crystallise below 600 K.", "at_300_k_w_per_m_k": 0.161, "along_x_y_and_z_at_300_k_w_per_m_k": [0.167, 0.156, 0.159], "by_temperature_w_per_m_k": {"100 K": 0.139, "150 K": 0.15, "200 K": 0.156, "250 K": 0.159, "300 K": 0.161, "400 K": 0.163, "500 K": 0.164, "600 K": 0.164}}, "dielectric_response": {"method": "Perturbation theory in r²SCAN+rVV10 by our DFT code, on one shifted k-point, with the ions' part from the harmonic modes at Γ. One soft mode can dominate that part in a cell.", "known_error": "These weren't checked against measurements, and defect levels in a quenched cell's gap can inflate them. In 99 chalcogenide cells the electronic constant was a median 6% above that of a method in VASP, and the static one 9%.", "electronic_dielectric_constant": 7.46, "static_dielectric_constant": 9.1, "mean_born_charges_e": {"As": 0.11, "Se": -1.29, "Si": 2.08}}, "run_times": ["r²SCAN+rVV10 relaxation, perturbation theory with a field and Allen–Feldman sums in our DFT code (100 atoms): 840 s on 16 vCPUs (AMD EPYC)."]}